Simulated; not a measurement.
{"formula": "Cd2SeS", "space_group": "I-42d", "property": "electronic permittivity and Born charges", "method": {"name": "HSE06 perturbation theory, with the ions held, on the structure from r²SCAN+rVV10", "program": "dft", "known_error": "In our tests of HSE06 on 19 crystals without moments, the electronic permittivity was typically 2% from the measured one, and at worst 35% too low."}, "notes": ["Those differ slightly, which adds to the error of any difference between the runs, and can by itself fail a check.", "The indices and the reflectance, at normal incidence, hold well below the gap and above the vibrations, and the polarisability is by Clausius and Mossotti's relation. A single permittivity is a mean over directions, and the single index and the reflectance follow from the mean electronic permittivity. The principal indices are listed lowest first, and the birefringence is their spread.", "Tensors have x along a and y in the plane of a and b, and a Born tensor is that of the atom at its site's listed position, with a row for each direction of the field.", "The structure's stability wasn't tested in HSE06.", "The remaining notes are on the crystal's structure and ground state.", "The gap in r²SCAN+rVV10 is typically 20 to 30% too narrow, by our tests."], "caution": "Some of these results are doubtful; see the notes after them.", "values": {"electronic_permittivity": 5.62, "refractive_index": 2.37, "principal_refractive_indices": [2.37, 2.37, 2.373], "birefringence": 0.003, "reflectance_below_the_gap": 0.165, "electronic_polarisability_Å3_per_formula_unit": 15.4, "electronic_permittivity_tensor": [[5.62, 0, 0], [0, 5.62, 0], [0, 0, 5.63]], "born_charges_e": [{"site": "Cd", "mean": 2.21, "tensor": [[2.21, 0, 0], [0, 2.2, 0.02], [0, 0.05, 2.2]]}, {"site": "Se", "mean": -2.08, "tensor": [[-2.09, 0.04, 0], [-0.04, -2.09, 0], [0, 0, -2.06]]}, {"site": "S", "mean": -2.33, "tensor": [[-2.33, -0.05, 0], [0.05, -2.33, 0], [0, 0, -2.35]]}]}, "measured": ["Measured on Cd2SeS (alloy, P63mc): refractive index 2.35 (film, transmission)."], "structure": {"cell": {"a": 5.976, "c": 11.94}, "sites": [["Cd", "8d", 0.2646, 0.25, 0.125], ["Se", "4a", 0, 0, 0], ["S", "4b", 0, 0, 0.5]], "relaxed_in": "r²SCAN+rVV10", "starting_structure": "a calculated one from the Alexandria database"}, "ground_state": {"method": "r²SCAN+rVV10", "program": "dft", "energy_above_hull_meV_per_atom": 4, "magnetic_order": "none"}, "notes_on_the_results": {"notes": ["The field's k-mesh was a little too coarse. So HSE06's response is corrected by two thirds of the change that r²SCAN shows from that mesh to a converged one, since HSE06's electronic permittivity changed by about that share in our tests. Uncorrected, the mean electronic permittivity is 5.47.", "Where the gap without exact exchange is narrow or closed, as it is here, HSE06's electronic permittivity can be far off."]}, "run_times": {"this_property": ["HSE06 single point (8 atoms, 36 k-points): 22 s on 16 vCPUs (AMD EPYC).", "HSE06 DFPT permittivity and Born charges with their ground state (8 atoms, 36 k-points): 15 min on 16 vCPUs (AMD EPYC).", "r²SCAN DFPT permittivity and Born charges with their ground state (8 atoms, 36 k-points): 1.9 min on 4 vCPUs (AMD EPYC).", "r²SCAN DFPT permittivity and Born charges with their ground state (8 atoms, 147 k-points, 8×8×8 k-mesh for the density and further k-points of its own for the field's response): 1.9 min on 16 vCPUs (AMD EPYC).", "Together these used 4.8 vCPU-hours."]}}